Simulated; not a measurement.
{"formula": "LaVO3", "space_group": "P2_1/c", "property": "surface energy and band edges", "of": {"face": "(0 0 1)", "terminations": ["O, with V at 0.33 Å beneath it as cut", "LaO, with O at 1.66 Å beneath it as cut"]}, "method": {"name": "r²SCAN+U (U = 1 eV on V) on a slab", "program": "dft"}, "notes": ["The cut breaks 19.6 La–O (2.45 to 2.83 Å) and 6.5 V–O (2.00 to 2.06 Å) bonds per nm², for the two new faces together.", "The slab's two sides differ, so its energy and stress are their means, and any pair of numbers is in the order of the terminations.", "With a U, the d or f electrons at a face may have several states, and no other was sought.", "The slab is bare and stoichiometric. A learned potential (PET-OMat) chose its cut.", "The remaining notes are on the crystal's structure and ground state.", "In our tests on oxides, the gap in r²SCAN with a U missed measured ones by 0.5 eV on average, and was about as often too wide as too narrow.", "r²SCAN+U can choose the wrong magnetic order, or give one to a crystal that really has none.", "With a U, an order of the d orbitals can distort a crystal far more than it really does."], "caution": "Some of these results are doubtful; see the notes after them.", "values": {"mean_surface_energy_J_per_m2": null, "ionisation_energy_eV": null, "electron_affinity_eV": null}, "structure": {"cell": {"a": 5.558, "b": 5.501, "c": 9.679, "beta": 124.84}, "sites": [["La", "4e", 0.2464, 0.0289, 0.7505], ["V", "2a", 0, 0, 0], ["V", "2d", 0.5, 0, 0.5], ["O", "4e", 0.1756, 0.2186, 0.4593], ["O", "4e", 0.2363, 0.7179, 0.4581], ["O", "4e", 0.3293, 0.0133, 0.2534]], "relaxed_in": "r²SCAN+U (U = 1 eV on V)", "starting_structure": "a measured one from the Crystallography Open Database", "slab": {"atoms": 60, "thickness_A": 23.8, "surface_cell": {"a": 5.56, "b": 5.5, "gamma": 90.0}}}, "ground_state": {"method": "r²SCAN+U", "program": "dft", "energy_above_hull_meV_per_atom": 0, "magnetic_order": "antiferromagnetic"}, "notes_on_the_results": {"notes": ["As cut, the slab has an electric field inside, from a polar cut or from charge that passes between its sides, and it wasn't relaxed. Another termination of this face needn't have one. Such a field tilts a slab's levels, and makes its energy depend on its thickness. So its figures are unreliable, and none is given as a value.", "The remaining notes are on the crystal's structure and ground state.", "The crystal's structure is within 0.1 Å of space group Pnma.", "The crystal's relaxation began in space group Pnma with 20 atoms in the primitive cell, and didn't keep that symmetry.", "The lowest calculated mixture of competing phases rests on the fitted energy of V, with which that metal's compounds are usually off by 0.1 eV for each of its atoms, and seldom by over 0.3. Alloys and other metal-rich compounds of V are left out in r²SCAN+U, and one of them might lower the mixture."], "on_the_method": {"known_error": "None applies, since it gives no value."}}, "run_times": {"this_property": ["The learned potential PET-OMat, first guess at the structure, which DFT may not use (20 atoms): 9 s on 4 vCPUs (Intel Xeon).", "The learned potential PET-OMat, screening and relaxations of candidate slabs, 4 runs (at most 96 atoms): from 54 s (1 face) to 2.9 min (14 faces) on 16 vCPUs, summing to 6.5 min.", "r²SCAN+U relaxation in a fixed cell, 5 runs (spin-polarised): from 3.0 min (20 atoms, 60 k-points, 7 steps) to 2.1 h (80 atoms, 6 k-points, cell with vacuum, 11 steps) on 16 vCPUs, summing to 2.7 h.", "r²SCAN+U relaxation in a fixed cell (40 atoms, 9 k-points, spin-polarised, cell with vacuum, 12 steps): 36 min on 32 vCPUs (AMD EPYC).", "r²SCAN+U single point, 8 runs (spin-polarised): from 20 s (20 atoms, 60 k-points) to 12 min (60 atoms, 16 k-points, cell with vacuum) on 16 vCPUs, summing to 29 min.", "r²SCAN+U single point, 2 runs (spin-polarised): 1.9 min (20 atoms, 900 k-points) and 1.9 h (60 atoms, 100 k-points, cell with vacuum) on 32 vCPUs.", "r²SCAN+U single point, with its SCF unconverged (60 atoms, 100 k-points, spin-polarised, cell with vacuum): 2.0 h on 32 vCPUs (Intel Xeon).", "r²SCAN+U single point, out of memory (60 atoms, 100 k-points, spin-polarised, cell with vacuum): 8 s on 32 vCPUs (AMD EPYC).", "r²SCAN+U relaxation in a fixed cell, with its SCF unconverged (40 atoms, 9 k-points, spin-polarised, cell with vacuum): 5.2 min on 16 vCPUs (AMD EPYC).", "r²SCAN+U single point with band energies (20 atoms, 32 k-points, bands at 1 k-point, spin-polarised): 15 s on 16 vCPUs (AMD EPYC).", "HSE06 single point with band energies (20 atoms, 32 k-points, bands at 2 k-points, spin-polarised): 12 min on 16 vCPUs (Intel Xeon).", "Together these used 201 vCPU-hours.", "These runs were for 4 cuts of its faces together."]}}